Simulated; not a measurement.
{"property": "migration barrier of a dopant or an impurity", "host": "Pt", "host_structure": "fcc", "guest": "H", "defect": "interstitial H", "definition": "The highest point of the lowest path that was found on which the guest can travel without end in at least one direction, counted from the defect's lowest form (a form is a relaxed local minimum). As for diffusion in equilibrium, the path needn't pass through that form, though a guest that starts there has to get out of it first. The guest may take a host atom's site while that atom stays beside it (within 3.3 Å for the lowest form, unless the path has a lower one, and about 4.7 Å on the way). It leaves out the energy to form the defect, and any trapping at others.", "method": "Plane-wave PAW DFT in our DFT code, on the host's r²SCAN lattice, with the supercell fixed and all atoms free. Forms were relaxed from many starts and joined by climbing-image elastic bands, in r²SCAN at 420 eV, in 108 sites with 2×2×2 k-points. In all it took 7 relaxations and 11 bands in r²SCAN. r²SCAN's barrier is from single points on the deciding structures, at 520 eV with 4×4×4 k-points. It has no spin polarisation. There is no zero-point, thermal, spin–orbit or added dispersion term.", "known_errors": "r²SCAN missed 13 measured barriers of H, C, N and O in elemental metals by 0.18 eV on average (at worst 0.60 too high). No compound was checked. The search can miss a lower form or path. A second one, with other random starts and twice the effort, moved 3 of 97 barriers by over 0.1 eV. VASP, on the same structures, came within 0.02 eV of 18 r²SCAN barriers of closed-shell defects in hosts with a gap, on average, and 0.11 at worst.", "migration_barrier_eV": {"r2SCAN": 0.11}, "r2SCAN_barrier_is_for_travel": "in all three dimensions", "directions": {"about": "These are r²SCAN's as relaxed, and those by extent count from form A. Directions and planes are in the conventional cell, and stand for their equivalents, which together may span more dimensions than one path does. All but the lowest had a lighter search, and so are upper bounds.", "r2SCAN_barriers_by_extent_of_travel_eV": {"in all three dimensions": 0.11}}, "path": {"about": "Structures and energies here are r²SCAN's as relaxed, before the final single points, and energies count from form A. A letter stands for all of a form's copies by symmetry, and a hop may be taken either way. Up to five of the lowest forms are listed, with those on the path. Other atoms than those named may lie well off their sites.", "forms": {"A": {"r2SCAN_energy_eV": 0.0, "is": "H between the sites. Nearest to the guest are 4 Pt at 1.79 to 1.80 Å."}, "B": {"r2SCAN_energy_eV": 0.08, "is": "H between the sites. Nearest to the guest are 3 Pt at 1.77 Å."}}, "hops": [{"hop": 1, "between": ["B", "A"], "largest_moves": "H by 1.1 Å", "r2SCAN_energies_along_it_eV": [0.08, 0.1, 0.1, 0.05, 0.0]}, {"hop": 2, "between": ["B", "B"], "largest_moves": "H by 0.7 Å", "r2SCAN_energies_along_it_eV": [0.08, 0.1, 0.11, 0.1, 0.08], "is_the_highest": true}], "a_sequence_of_hops_that_repeats": [1, 2, 1], "at_the_highest_saddle": "Nearest to the guest are 2 Pt at 1.77 Å and 2 Pt at 2.05 Å."}, "r2SCAN_as_relaxed_by_sites_in_the_supercell_eV": {"108": 0.11}, "structures": {"about": "The cells are the host's r²SCAN ones. The atoms are those within 4.5 Å of the guest, in Å from it, as r²SCAN relaxed them. The saddle needn't lie beside the lowest form.", "space_group": "Fm-3m (225)", "conventional_cell_ang": [[3.94, 0.0, 0.0], [0.0, 3.94, 0.0], [0.0, 0.0, 3.94]], "supercell_ang": [[0.0, 0.0, 11.82], [11.82, 0.0, 0.0], [0.0, 11.82, 0.0]], "lowest_form": ["H 0.00 0.00 0.00", "Pt 1.03 -1.04 1.04", "Pt 1.03 1.04 -1.04", "Pt -1.04 -1.04 -1.04", "Pt -1.05 1.04 1.04", "Pt 2.96 0.99 0.98", "Pt 2.96 -0.99 -0.99", "Pt 0.98 0.99 2.96", "Pt 0.98 -2.96 -0.99", "Pt 0.98 2.96 0.98", "Pt 0.98 -0.99 -2.96", "Pt -0.99 -0.99 2.96", "Pt -0.99 -2.96 0.99", "Pt -2.97 -0.99 0.99", "Pt -0.99 2.96 -0.99", "Pt -0.99 0.99 -2.96", "Pt -2.97 0.99 -0.99", "Pt 2.97 -0.99 2.97", "Pt 2.97 -2.97 0.99", "Pt 0.98 -2.97 2.97", "Pt 2.97 2.98 -0.99", "Pt 2.97 0.99 -2.98", "Pt -1.00 2.97 2.97", "Pt -1.00 -2.97 -2.97", "Pt 0.98 2.98 -2.98", "Pt -2.98 0.99 2.97", "Pt -2.98 -2.97 -0.99", "Pt -2.98 2.97 0.99", "Pt -2.98 -0.99 -2.98"], "highest_saddle": ["H 0.00 0.00 0.00", "Pt 1.74 -0.31 0.00", "Pt -0.31 1.74 0.00", "Pt -0.30 -0.30 -2.00", "Pt -0.30 -0.30 2.00", "Pt -2.30 -0.30 0.00", "Pt -0.30 -2.30 0.00", "Pt 1.69 1.69 -1.98", "Pt 1.69 1.69 1.98", "Pt 1.69 -2.27 -1.98", "Pt 1.69 -2.27 1.98", "Pt -2.27 1.69 -1.98", "Pt -2.27 1.69 1.98", "Pt -2.27 -2.27 -1.97", "Pt -2.27 -2.27 1.98", "Pt 3.66 1.69 0.00", "Pt 1.69 3.66 0.00", "Pt 3.66 -0.29 -1.98", "Pt 3.66 -0.29 1.98", "Pt -0.29 3.66 -1.98", "Pt -0.29 3.66 1.98", "Pt 1.69 -0.29 -3.94", "Pt -0.29 1.69 -3.94", "Pt 1.69 -0.29 3.94", "Pt -0.29 1.69 3.94", "Pt 3.67 -2.27 0.00", "Pt -2.27 3.67 0.00"]}, "warnings_in_any_run_including_those_set_aside": {"cutoff_below_recommended": "The cutoff of 420 eV is below the recommended 500 eV."}, "run_times": ["a stretch of the search, which is many r²SCAN relaxations and elastic bands, in our DFT code, 2 runs (109 atoms): 5,157 to 6,932 s each on 16 vCPUs (AMD EPYC).", "r²SCAN single point, at the higher cutoff and on the finer mesh, in our DFT code, 4 runs (109 atoms): 591 to 744 s each on 16 vCPUs (AMD EPYC)."]}